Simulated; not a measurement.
{"formula": "GeAsP", "space_group": "P2_1", "property": "surface energy and band edges", "of": {"face": "(0 0 1)", "termination": "As, with P at 0.12 Å beneath it as cut"}, "method": {"name": "r²SCAN+rVV10 on a slab, with HSE06 for the band edges that are marked so", "program": "dft", "known_error": "In our tests on ten faces, ionisation energies were on average 0.4 eV off in HSE06 and 0.8 in r²SCAN, and up to 1.1 and 1.7 too low (MgO), and seven faces' affinities 0.3 and 0.4 eV off on average, and up to 0.9 and 1.2; the surface energy is untested."}, "notes": ["Layers, chains or molecules can stay where the learned potential left them, with forces under the limit, so the outer atoms' moves are unsure.", "The cut breaks no bond between nearest neighbours.", "The slab is bare and stoichiometric. A learned potential (PET-OMat) chose its cut and starting positions, from which r²SCAN+rVV10 relaxed it, with its middle held. A reconstruction may have been missed."], "caution": "The crystal's structure or ground state is in some doubt; see the notes after the results.", "structure": {"cell": {"a": 5.103, "b": 5.104, "c": 5.177, "beta": 89.97}, "sites": [["Ge", "2a", 0.2452, 0, 0.0001], ["As", "2a", 0.4068, 0.6559, 0.2918], ["P", "2a", 0.0837, 0.3329, 0.2686]], "relaxed_in": "r²SCAN+rVV10", "starting_structure": "a calculated one from the Alexandria database", "slab": {"atoms": 24, "thickness_A": 20.7, "surface_cell": {"a": 5.1, "b": 5.1, "gamma": 90.0}}}, "values": {"surface_energy_J_per_m2": 0.22, "cleavage_energy_meV_per_A2": 27.9, "ionisation_energy_eV": 5.46, "electron_affinity_eV": 4.39, "ionisation_energy_hse06_eV": 5.62, "electron_affinity_hse06_eV": 4.17, "gap_at_face_eV": 1.07, "tensile_surface_stress_averaged_over_directions_N_per_m": 0.4, "outer_atoms_move_out_from_slab_middle_A": {"As": 0.03}}, "ground_state": {"method": "r²SCAN+rVV10", "program": "dft", "energy_above_hull_meV_per_atom": 23, "magnetic_order": "none"}, "notes_on_the_results": {"notes": ["The remaining notes are on the crystal's structure and ground state.", "At its size, the gap in r²SCAN+rVV10 is typically 20 to 40% too narrow, by our tests, and can be under half the real one."]}, "run_times": {"this_property": ["The learned potential PET-OMat, first guess at the structure, which DFT may not use (6 atoms): 10 s on 4 vCPUs (AMD EPYC).", "The learned potential PET-OMat, screening and relaxations of candidate slabs (at most 128 atoms, 12 faces): 2.2 min on 16 vCPUs (Intel Xeon).", "r²SCAN+rVV10 relaxation in a fixed cell, 2 runs (16 k-points, cell with vacuum, 4 steps): 14 s (18 atoms) and 32 s (24 atoms) on 16 vCPUs.", "r²SCAN+rVV10 single point, 3 runs: from 14 s (18 atoms, 9 k-points, cell with vacuum) to 16 s (18 atoms, 16 k-points, cell with vacuum) on 4 vCPUs, summing to 45 s.", "r²SCAN+rVV10 single point (24 atoms, 16 k-points, cell with vacuum): 11 s on 16 vCPUs (AMD EPYC).", "r²SCAN+rVV10 single point with band energies (24 atoms, 16 k-points, bands at 28 k-points, cell with vacuum): 26 s on 16 vCPUs (AMD EPYC).", "r²SCAN+rVV10 single point with band energies, 2 runs (6 atoms, bands at 1 k-point): 6 s (54 k-points) and 14 s (108 k-points) on 4 vCPUs.", "HSE06 single point with band energies (6 atoms, 108 k-points, bands at 10 k-points): 37 s on 16 vCPUs (AMD EPYC).", "HSE06 single point (18 atoms, 9 k-points, cell with vacuum): 20 s on 16 vCPUs (AMD EPYC).", "Together these used 78 vCPU-minutes."]}}